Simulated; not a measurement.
{"formula": "CaB3O4(OH)3·H2O", "space_group": "P2_1", "property": "relaxed structure and formation energy", "method": {"name": "r²SCAN", "program": "dft", "known_error": "On oxides and halides in our tests, it missed measured formation enthalpies by 0.07 eV per atom and volumes by 1% on average. Its competing phases and elements may have used any of our builds. Put on one zero, their energies agreed within 0.13 meV per atom in nine of ten, but about one magnetic run in fifty ended in another state."}, "notes": ["The hull is built from a list of measured and predicted phases of these elements, in the same method. Most of those were relaxed by a learned potential and then loosely by DFT, which in a few left the potential's cell as it was.", "The formation energy leaves out zero-point energy, which matters with so much hydrogen.", "A label such as Ca1 counts that element's sites, in the structure's order.", "The formation energy is relative to fcc Ca, H₂ molecules, α-rhombohedral B and O₂ molecules.", "The gap in r²SCAN is typically 20 to 30% too narrow, by our tests."], "caution": "Some of these results are doubtful; see the notes after them.", "values": {"formation_energy_eV_per_atom": -2.069, "energy_above_hull_meV_per_atom": 1, "cohesive_energy_eV_per_atom": 5.31, "band_gap_eV": 6.34, "gap_is_direct": false, "least_direct_gap_eV": 6.37, "density_g_per_cm3": 2.46, "volume_Å3_per_atom": 8.17, "magnetic_order": "none", "dimensions_of_bonding": 3, "is_polar": true, "nearest_neighbours_Å": {"H–O": 0.96, "B–O": 1.36, "Ca–O": 2.39}, "neighbours": {"Ca1 and Ca2": "9 O (7 at 2.39 to 2.55 and 2 at 2.90 to 3.11 Å)", "H1 and H2": "1 O at 0.96 Å, facing 1 O at 2.14 to 2.24 Å (O–H···O 115 to 145°)", "H3, H4, H6, H7, H9 and H10": "1 O at 0.98 to 0.99 Å, facing 1 O at 1.67 to 1.75 Å (O–H···O 163 to 178°)", "H5": "1 O at 0.97 Å, facing 1 O at 2.34 Å (O–H···O 130°)", "H8": "1 O at 0.98 Å, facing 1 O at 1.78 Å (O–H···O 160°)", "B1, B2, B5 and B6": "4 O at 1.45 to 1.52 Å", "B3 and B4": "3 O at 1.36 to 1.38 Å", "O1, O4, O7 and O8": "1 H at 0.96 to 0.99 Å, 1 B at 1.46 to 1.49 Å and 1 Ca at 2.43 to 2.45 Å", "O2 and O3": "2 B at 1.38 to 1.49 Å (121° apart) and 2 Ca (1 at 2.53 to 2.55 and 1 at 3.02 to 3.11 Å)", "O5, O6, O11 and O12": "2 B at 1.36 to 1.52 Å (117 to 136° apart) and 1 Ca at 2.39 to 2.49 Å", "O9 and O10": "2 B at 1.45 to 1.47 Å (117 to 118° apart)", "O13 and O14": "2 H at 0.97 to 0.99 Å (101 to 110° apart) and 1 Ca at 2.40 to 2.44 Å", "O15 and O16": "1 H at 0.98 to 0.99 Å, 1 B at 1.45 Å and 2 Ca (1 at 2.39 to 2.40 and 1 at 2.90 to 2.93 Å)"}, "shortest_distances_of_other_pairs_Å": {"Ca–B": 2.96}, "lowest_mixture_of_other_formulas": [{"formula": "CaB3O3(OH)5·H2O", "space_group": "P-1", "share_of_atoms": 0.588, "formation_energy_eV_per_atom": -1.917, "structure_is_from": "the Materials Project"}, {"formula": "CaB3O4(OH)3", "space_group": "P2_1/c", "share_of_atoms": 0.412, "formation_energy_eV_per_atom": -2.289, "structure_is_from": "the Materials Project"}], "energy_above_that_mixture_meV_per_atom": 1}, "measured": ["Measured on Ca2B6O11(H2O)5 (colemanite, P21/c): density 2.3 g/cm³.", "Measured on Ca2B6O11(H2O)5 (colemanite, monoclinic, P21/c): density 2.42 g/cm³.", "Measured on Ca2B6O11(H2O)5 (colemanite, P21/c): density 2.4 g/cm³ (printed as specific gravity).", "Measured: volume 8.30 Å³/atom (diffraction)."], "structure": {"cell": {"a": 6.063, "b": 11.202, "c": 8.726, "beta": 110.3}, "sites": [["Ca", "2a", 0.2358, 0.0015, 0.3842], ["Ca", "2a", 0.239, 0.0824, 0.8854], ["H", "2a", 0.1549, 0.7168, 0.1372], ["H", "2a", 0.178, 0.3989, 0.5613], ["H", "2a", 0.1946, 0.2674, 0.3209], ["H", "2a", 0.2017, 0.8176, 0.8279], ["H", "2a", 0.2664, 0.3255, 0.8168], ["H", "2a", 0.3627, 0.2131, 0.1682], ["H", "2a", 0.3636, 0.8759, 0.6687], ["H", "2a", 0.4775, 0.2728, 0.5396], ["H", "2a", 0.4721, 0.8186, 0.0513], ["H", "2a", 0.4686, 0.7974, 0.2805], ["B", "2a", -0.0019, 0.7438, 0.5289], ["B", "2a", 0.0008, 0.3467, 0.0279], ["B", "2a", 0.1828, 0.5116, 0.9184], ["B", "2a", 0.185, 0.5858, 0.4149], ["B", "2a", 0.3366, 0.4658, 0.212], ["B", "2a", 0.3361, 0.6255, 0.7113], ["O", "2a", 0.01, 0.7293, 0.0473], ["O", "2a", 0.0135, 0.9451, 0.0907], ["O", "2a", 0.0128, 0.1497, 0.5938], ["O", "2a", 0.0278, 0.3627, 0.5467], ["O", "2a", 0.1831, 0.5424, 0.2687], ["O", "2a", 0.1825, 0.551, 0.7709], ["O", "2a", 0.1989, 0.2164, 0.4139], ["O", "2a", 0.206, 0.8687, 0.9209], ["O", "2a", 0.224, 0.3503, 0.1636], ["O", "2a", 0.227, 0.7412, 0.6619], ["O", "2a", 0.3617, 0.5257, 0.0635], ["O", "2a", 0.3572, 0.5634, 0.5623], ["O", "2a", 0.4053, 0.276, 0.8592], ["O", "2a", 0.4003, 0.8091, 0.3665], ["O", "2a", 0.4286, 0.1329, 0.1684], ["O", "2a", 0.4285, 0.9565, 0.6677]], "relaxed_in": "r²SCAN", "before_relaxation": {"source": "a calculated one from the Materials Project", "space_group": "P2_1", "cell": {"a": 6.141, "b": 11.311, "c": 8.821, "beta": 110.12}, "sites": [["Ca", "2a", 0.2405, 0, 0.3864], ["Ca", "2a", 0.243, 0.082, 0.884], ["H", "2a", 0.1556, 0.7053, 0.1186], ["H", "2a", 0.1748, 0.3965, 0.5731], ["H", "2a", 0.1958, 0.2674, 0.3226], ["H", "2a", 0.1996, 0.8183, 0.8269], ["H", "2a", 0.2679, 0.3237, 0.8456], ["H", "2a", 0.3626, 0.2118, 0.1694], ["H", "2a", 0.3662, 0.8756, 0.6715], ["H", "2a", 0.4574, 0.2762, 0.5428], ["H", "2a", 0.4601, 0.8161, 0.0437], ["H", "2a", 0.4794, 0.8032, 0.2759], ["B", "2a", 0.0014, 0.7452, 0.5308], ["B", "2a", 0.0032, 0.3444, 0.0292], ["B", "2a", 0.1838, 0.5091, 0.9171], ["B", "2a", 0.1864, 0.5879, 0.4156], ["B", "2a", 0.3341, 0.4661, 0.2124], ["B", "2a", 0.3355, 0.6255, 0.712], ["O", "2a", 0.0047, 0.7252, 0.0398], ["O", "2a", 0.007, 0.9386, 0.0935], ["O", "2a", 0.0085, 0.1531, 0.5937], ["O", "2a", 0.0174, 0.3652, 0.5384], ["O", "2a", 0.1842, 0.5435, 0.2699], ["O", "2a", 0.184, 0.5493, 0.7708], ["O", "2a", 0.1983, 0.2167, 0.4159], ["O", "2a", 0.205, 0.868, 0.9225], ["O", "2a", 0.2227, 0.3503, 0.1658], ["O", "2a", 0.2261, 0.7415, 0.6662], ["O", "2a", 0.3574, 0.526, 0.0632], ["O", "2a", 0.3571, 0.5663, 0.5623], ["O", "2a", 0.4088, 0.2764, 0.868], ["O", "2a", 0.4195, 0.8154, 0.3661], ["O", "2a", 0.4303, 0.1321, 0.1684], ["O", "2a", 0.4306, 0.9566, 0.6706]]}}, "notes_on_the_results": {"notes": ["DFT reaches this structure both by itself and after a learned potential has taken the relaxation's first steps. No distortion of lower symmetry was looked for, except any that an order of spins or orbitals brings, so the crystal may be unstable against one.", "Through its 9 O, each Ca shares edges with 2 Ca and 3 B, and corners with 6 B. Through their 4 O, B1 and B2 each share an edge with 1 Ca, and corners with 2 Ca and 2 B (B–O–B 117 to 121°). Through their 3 O, B3 and B4 each share an edge with 1 Ca, and corners with 2 Ca and 3 B (B–O–B 117 to 136°). Through their 4 O, B5 and B6 each share an edge with 1 Ca, and corners with 2 Ca and 3 B (B–O–B 117 to 136°).", "Another structure of this formula, one from the Materials Project in space group P2_1/c, lies 2 meV per atom above the crystal, which counts as a tie, and has nearly the same volume.", "The relaxed crystal is itself among the listed phases, one from the Materials Project, and the Materials Project or the COD lists a sample in its space group.", "No moments survive from a start with parallel spins.", "The band gap is indirect, from a point near k = (0.38, 0.05, 0.17) to Γ. The least direct gap lies at Γ. Here k is in the reciprocal axes of the conventional cell."]}, "run_times": {"relaxation_and_ground_state": ["The learned potential PET-MAD, first guess at the structure, which DFT may not use (68 atoms): 33 s on 4 vCPUs (AMD EPYC).", "r²SCAN single point, 3 runs (68 atoms): from 58 s to 99 s (both of those: 20 k-points, spin-polarised) on 16 vCPUs (Intel Xeon), summing to 4.1 min.", "r²SCAN relaxation, 2 runs (68 atoms): 33 s (12 k-points, 7 steps) and 90 s (20 k-points, 8 steps) on 16 vCPUs (Intel Xeon).", "r²SCAN single point with band energies, 3 runs (68 atoms, 20 k-points): from 13 s (bands at 17 k-points) to 84 s (bands at 32 k-points) on 16 vCPUs, summing to 2.9 min.", "Together these used 2.5 vCPU-hours."]}}